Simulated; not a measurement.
{"material": "Au(111) on VN(110) (rock salt structure)", "family": "metal films on conducting carbides and nitrides", "design": {"metal": "Au(111)", "substrate": "VN(110)"}, "interface": "Au(111) on VN(110) (rock salt structure)", "metal_structure": "fcc", "model": "A clean film on a clean face, at 0 K. It is strained to a common cell with at least six of its atoms to a layer, and never to a smaller one or a multiple of that, even where the two lattices match, so it usually meets the face at many different sites. The work of adhesion is the work to part them, or twice the metal's surface energy if that is less. The contact angle follows from it by the Young–Dupré equation.", "method": "r²SCAN+rVV10 with PAW at 450 eV, in the DFT code. The learned potential PET-MAD searched for the face's reconstruction and the film's placing, and DFT relaxed the lowest that it found, with the ceramic's lower half held and the film's outer layers rigid. There is no dipole correction. Each material's crystal and surface energy, and an insulator's band edges, were calculated once beforehand, and aren't among this design's timed runs.", "check_against_measurements": {"summary": "The work of adhesion was compared with published wetting, mostly read at second hand (Samsonov 1980, Xiao 1996, Nicholas 1998, Frage 2002, and others). Nearly all is of liquid drops, whose works were divided by 0.78, the median ratio of the liquids' measured tensions to the calculated surface energies. Only six pairs on these crystals were scored, too few for a verdict. Changes between Ag, Cu, Co and Ni on TiN were 0.89 J/m² off, against 1.68 for predicting none. The one change of substrate was 2.7 J/m² off, against a single doubtful angle for Co on ZrN, so the least change is supported only for a change of metal. On TiN and TiC, Ag, Cu, Co and Sn came out 0.5 to 1.2 J/m² too high. Pairs that reacted in the laboratory or were disputed were left out, though some are allowed here, such as Co on TiC. The angle was not scored, and the height is unchecked. Those six are all on the rock salt structure. Two that were found later, Cu on Mo₂C and Ag on Ti₂SnC, were missed by 0.1 and 0.2 J/m². The second was calculated to wet fully, so its value is just twice silver's surface energy. The other structures are unchecked, as are films of Sb, Bi and compounds.", "properties": {"work of adhesion": {"bar": "missed, with an error in a change of 1.30 J/m² where at most 0.45 was allowed, on 4 independent changes where 8 were needed", "least_change_taken_as_resolved": "1.5 J/m²"}}}, "work_of_adhesion_J_per_m2": 2.12, "work_to_part_J_per_m2": 2.12, "work_to_part_before_sides_relax_J_per_m2": 2.28, "work_to_part_by_PET_MAD_J_per_m2": 1.27, "given_back_as_sides_relax_J_per_m2": {"film": 0.02, "ceramic": 0.14}, "contact_angle_degrees": 43, "metal_surface_energy_J_per_m2": 1.22, "ceramic_surface_energy_mean_of_both_faces_J_per_m2": 2.5, "first_layer_above_highest_ceramic_atom_angstrom": 2.26, "first_layer_to_nearest_ceramic_atom": {"Au–V": {"least_angstrom": 2.65, "mean_angstrom": 2.89, "film_atoms": 10, "film_atoms_near_the_least": 6, "near_means_within_angstrom": 0.35}, "Au–N": {"least_angstrom": 2.34, "mean_angstrom": 2.81, "film_atoms": 10, "film_atoms_near_the_least": 3, "near_means_within_angstrom": 0.35}}, "in_the_top_angstrom_of_a_cell_of_the_bare_face": "1 N and 1 V", "area_angstrom2": 71.1, "film_principal_strains": [-0.0018, -0.022], "angle_as_laid_between_film_shortest_in_plane_bond_and_face_shortest_repeat_degrees": 25.2, "k_mesh": [5, 2, 1], "structure_relaxed_by_PET_MAD": {"cell_angstrom": [[2.894, 4.093, 0.0], [-11.576, 8.185, 0.0], [0.0, 0.0, 28.013]], "elements": ["V", "V", "V", "V", "V", "V", "N", "N", "N", "N", "N", "N", "V", "V", "V", "V", "V", "V", "N", "N", "N", "N", "N", "N", "V", "V", "V", "V", "V", "V", "N", "N", "N", "N", "N", "N", "V", "V", "V", "V", "V", "V", "N", "N", "N", "N", "N", "N", "V", "V", "V", "V", "V", "V", "N", "N", "N", "N", "N", "N", "V", "V", "V", "V", "V", "V", "N", "N", "N", "N", "N", "N", "Au", "Au", "Au", "Au", "Au", "Au", "Au", "Au", "Au", "Au", "Au", "Au", "Au", "Au", "Au", "Au", "Au", "Au", "Au", "Au", "Au", "Au", "Au", "Au", "Au", "Au", "Au", "Au", "Au", "Au", "Au", "Au", "Au", "Au", "Au", "Au", "Au", "Au", "Au", "Au"], "positions_angstrom": [[-7.231, 10.233, 5.753], [-4.337, 6.14, 5.753], [-7.231, 6.14, 5.753], [-1.443, 6.14, 5.753], [-10.125, 10.233, 5.753], [-1.443, 2.047, 5.753], [-7.23, 8.187, 5.5], [-4.336, 4.094, 5.5], [-4.336, 8.187, 5.5], [-1.442, 4.094, 5.5], [-10.124, 8.187, 5.5], [1.452, 4.094, 5.5], [-8.674, 8.182, 6.801], [-5.78, 4.089, 6.801], [-5.78, 8.182, 6.801], [-2.886, 4.089, 6.801], [-11.568, 8.182, 6.801], [0.008, 4.089, 6.801], [-8.679, 10.228, 6.971], [-5.785, 6.136, 6.971], [-5.785, 10.228, 6.971], [-2.891, 6.136, 6.971], [0.003, 2.043, 6.971], [0.003, 6.136, 6.971], [-7.235, 10.232, 8.432], [-4.341, 6.139, 8.432], [-7.235, 6.139, 8.432], [-1.447, 6.139, 8.432], [1.447, 2.046, 8.432], [-1.447, 2.046, 8.432], [-7.235, 8.185, 8.432], [-4.341, 4.093, 8.432], [-4.341, 8.185, 8.432], [-1.447, 4.093, 8.432], [-10.129, 8.185, 8.432], [1.447, 4.093, 8.432], [-8.712, 8.365, 9.814], [-5.826, 4.268, 9.81], [-5.749, 8.325, 9.839], [-2.882, 4.226, 9.824], [0.034, 0.146, 9.823], [-0.017, 4.27, 9.804], [-8.681, 10.342, 9.879], [-5.782, 6.247, 9.878], [-8.687, 6.243, 9.887], [-2.89, 6.239, 9.89], [-0.008, 2.151, 9.888], [-2.892, 2.153, 9.888], [-7.217, 10.323, 11.483], [-4.315, 6.229, 11.5], [-7.263, 6.202, 11.459], [-1.466, 6.23, 11.495], [1.421, 2.115, 11.479], [-1.432, 2.138, 11.504], [-7.235, 8.276, 11.316], [-4.347, 4.192, 11.329], [-4.34, 8.268, 11.334], [-1.444, 4.188, 11.346], [-10.122, 8.273, 11.33], [1.45, 4.182, 11.328], [-8.665, 8.364, 12.627], [-2.903, 8.391, 12.612], [-5.803, 8.251, 12.631], [-2.899, 4.1, 12.633], [2.904, 4.113, 12.607], [0.007, 4.321, 12.625], [-8.694, 10.335, 12.778], [-5.792, 6.257, 12.765], [-5.786, 10.341, 12.723], [-2.893, 6.24, 12.723], [0.004, 2.154, 12.713], [-0.001, 6.253, 12.83], [-4.303, 12.411, 15.058], [-4.6, 9.501, 15.188], [-6.634, 14.009, 15.263], [-6.892, 11.242, 15.186], [-8.948, 15.689, 15.192], [-9.272, 12.755, 15.176], [-11.21, 17.344, 15.191], [-11.524, 14.468, 15.281], [-13.528, 19.019, 15.256], [-13.778, 16.181, 15.164], [-6.242, 9.683, 17.645], [-3.642, 10.921, 17.652], [-8.547, 11.318, 17.684], [-5.932, 12.542, 17.679], [-10.861, 12.962, 17.684], [-8.266, 14.184, 17.668], [-13.182, 14.613, 17.672], [-10.573, 15.834, 17.678], [-15.487, 16.249, 17.684], [-12.884, 17.481, 17.688], [-5.28, 11.053, 20.146], [-5.569, 8.188, 20.146], [-7.595, 12.69, 20.146], [-7.884, 9.825, 20.146], [-9.91, 14.327, 20.146], [-10.199, 11.462, 20.146], [-12.225, 15.964, 20.146], [-12.514, 13.099, 20.146], [-14.54, 17.601, 20.146], [-14.83, 14.736, 20.146], [-4.315, 12.417, 22.513], [-4.604, 9.552, 22.513], [-6.63, 14.054, 22.513], [-6.919, 11.189, 22.513], [-8.945, 15.691, 22.513], [-9.235, 12.826, 22.513], [-11.26, 17.328, 22.513], [-11.55, 14.463, 22.513], [-13.576, 18.965, 22.513], [-13.865, 16.1, 22.513]]}, "structure_relaxed_by_DFT": {"cell_angstrom": [[2.894, 4.093, 0.0], [-11.576, 8.185, 0.0], [0.0, 0.0, 28.013]], "elements": ["V", "V", "V", "V", "V", "V", "N", "N", "N", "N", "N", "N", "V", "V", "V", "V", "V", "V", "N", "N", "N", "N", "N", "N", "V", "V", "V", "V", "V", "V", "N", "N", "N", "N", "N", "N", "V", "V", "V", "V", "V", "V", "N", "N", "N", "N", "N", "N", "V", "V", "V", "V", "V", "V", "N", "N", "N", "N", "N", "N", "V", "V", "V", "V", "V", "V", "N", "N", "N", "N", "N", "N", "Au", "Au", "Au", "Au", "Au", "Au", "Au", "Au", "Au", "Au", "Au", "Au", "Au", "Au", "Au", "Au", "Au", "Au", "Au", "Au", "Au", "Au", "Au", "Au", "Au", "Au", "Au", "Au", "Au", "Au", "Au", "Au", "Au", "Au", "Au", "Au", "Au", "Au", "Au", "Au"], "positions_angstrom": [[-7.231, 10.233, 5.753], [-4.337, 6.14, 5.753], [-7.231, 6.14, 5.753], [-1.443, 6.14, 5.753], [-10.125, 10.233, 5.753], [-1.443, 2.047, 5.753], [-7.23, 8.187, 5.5], [-4.336, 4.094, 5.5], [-4.336, 8.187, 5.5], [-1.442, 4.094, 5.5], [-10.124, 8.187, 5.5], [1.452, 4.094, 5.5], [-8.674, 8.182, 6.801], [-5.78, 4.089, 6.801], [-5.78, 8.182, 6.801], [-2.886, 4.089, 6.801], [-11.568, 8.182, 6.801], [0.008, 4.089, 6.801], [-8.679, 10.228, 6.971], [-5.785, 6.136, 6.971], [-5.785, 10.228, 6.971], [-2.891, 6.136, 6.971], [0.003, 2.043, 6.971], [0.003, 6.136, 6.971], [-7.235, 10.232, 8.432], [-4.341, 6.139, 8.432], [-7.235, 6.139, 8.432], [-1.447, 6.139, 8.432], [1.447, 2.046, 8.432], [-1.447, 2.046, 8.432], [-7.235, 8.185, 8.432], [-4.341, 4.093, 8.432], [-4.341, 8.185, 8.432], [-1.447, 4.093, 8.432], [-10.129, 8.185, 8.432], [1.447, 4.093, 8.432], [-8.683, 8.304, 9.833], [-5.793, 4.215, 9.82], [-5.786, 8.068, 9.832], [-2.896, 3.99, 9.837], [0.006, -0.117, 9.826], [0.005, 4.193, 9.828], [-8.685, 10.232, 9.898], [-5.786, 6.14, 9.896], [-8.683, 6.139, 9.868], [-2.892, 6.141, 9.866], [-0.001, 2.044, 9.866], [-2.894, 2.046, 9.896], [-7.213, 10.218, 11.469], [-4.3, 6.14, 11.48], [-7.265, 6.157, 11.469], [-1.459, 6.14, 11.472], [1.407, 2.041, 11.487], [-1.441, 2.05, 11.472], [-7.236, 8.186, 11.327], [-4.344, 4.093, 11.325], [-4.342, 8.188, 11.32], [-1.449, 4.094, 11.337], [-10.13, 8.182, 11.324], [1.449, 4.091, 11.326], [-8.677, 8.352, 12.626], [-2.898, 8.389, 12.597], [-5.793, 8.02, 12.625], [-2.904, 3.92, 12.612], [2.899, 3.889, 12.604], [0.003, 4.28, 12.603], [-8.702, 10.217, 12.845], [-5.774, 6.154, 12.829], [-5.786, 10.23, 12.644], [-2.887, 6.136, 12.65], [-0.009, 2.05, 12.641], [0.0, 6.145, 12.87], [-4.3, 12.372, 15.028], [-4.614, 9.469, 15.105], [-6.594, 14.052, 15.215], [-6.89, 11.268, 15.079], [-8.923, 15.704, 15.138], [-9.246, 12.785, 15.118], [-11.223, 17.303, 15.105], [-11.513, 14.463, 15.203], [-13.519, 18.976, 15.206], [-13.807, 16.13, 15.125], [-6.238, 9.676, 17.51], [-3.641, 10.898, 17.55], [-8.526, 11.31, 17.587], [-5.917, 12.533, 17.577], [-10.848, 12.958, 17.588], [-8.254, 14.177, 17.558], [-13.182, 14.589, 17.559], [-10.568, 15.814, 17.583], [-15.483, 16.235, 17.592], [-12.877, 17.466, 17.579], [-5.272, 11.034, 19.965], [-5.562, 8.169, 19.965], [-7.587, 12.671, 19.965], [-7.877, 9.806, 19.965], [-9.902, 14.308, 19.965], [-10.192, 11.444, 19.965], [-12.218, 15.946, 19.965], [-12.507, 13.081, 19.965], [-14.533, 17.583, 19.965], [-14.822, 14.718, 19.965], [-4.307, 12.398, 22.333], [-4.597, 9.534, 22.333], [-6.623, 14.036, 22.333], [-6.912, 11.171, 22.333], [-8.938, 15.673, 22.333], [-9.227, 12.808, 22.333], [-11.253, 17.31, 22.333], [-11.542, 14.445, 22.333], [-13.568, 18.947, 22.333], [-13.858, 16.082, 22.333]]}, "run_times": ["search of a film's placings with PET-MAD (112 atoms): 75 s on 16 vCPUs (Intel Xeon).", "r²SCAN+rVV10 relaxation of a slab, 5 runs (40 to 112 atoms): 66 to 1,176 s each on 16 vCPUs (Intel Xeon)."]}